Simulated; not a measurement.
{"formula": "KCd(OCN)3", "space_group": "Pnma", "property": "effective masses", "method": {"name": "r²SCAN without spin–orbit coupling or phonons, as the bare bands' conductivity masses, averaged over each edge's carriers at 300 K", "program": "The DFT code and BoltzTraP2 26.3.1", "known_error": "We have no test on bands as narrow as its holes', whose masses depend strongly on the functional, and whose real carriers often hop as small polarons, while in our tests the electrons' masses of 12 semiconductors were 8% off HSE06's."}, "notes": ["A carrier's mass is the harmonic mean over directions.", "The distance to the next band is the least at one k-point, among the states within 0.1 eV of the edge.", "Values are capped at 50 mₑ. A heavier mass is only rough, and the interpolation's noise can make it far too light.", "Coordinates of k are in the reciprocal axes of the conventional cell.", "The remaining notes are on the crystal's structure and ground state.", "The gap in r²SCAN is typically 20 to 30% too narrow, by our tests."], "structure": {"cell": {"a": 10.065, "b": 3.68, "c": 18.256}, "sites": [["K", "4c", 0.0732, 0.25, 0.163], ["Cd", "4c", 0.1371, 0.25, 0.5442], ["C", "4c", 0.0794, 0.25, 0.3739], ["C", "4c", 0.1351, 0.25, 0.9717], ["C", "4c", 0.1491, 0.25, 0.7156], ["O", "4c", 0.0377, 0.25, 0.9346], ["O", "4c", 0.0884, 0.25, 0.7719], ["O", "4c", 0.1341, 0.25, 0.3166], ["N", "4c", 0.022, 0.25, 0.432], ["N", "4c", 0.2122, 0.25, 0.6602], ["N", "4c", 0.2323, 0.25, 0.0095]], "relaxed_in": "r²SCAN", "starting_structure": "a calculated one from the Materials Project"}, "values": {"electron_mass_mₑ": 0.79, "electron_masses_by_direction_mₑ": {"along b": 0.69, "along a": 0.83, "along c": 0.89}, "electron_density_of_states_mass_mₑ": 0.78, "effective_density_of_conduction_states_at_300_K_per_cm3": 1.7e+19, "conduction_bottom_at": "Γ", "distance_to_the_next_conduction_band_eV": 0.06, "hole_mass_mₑ": 19, "hole_masses_by_direction_mₑ": {"along b": 7.2, "along a": "over 50", "along c": "over 50"}, "hole_density_of_states_mass_mₑ": 20, "effective_density_of_valence_states_at_300_K_per_cm3": 2.2e+21, "valence_top_at": "near k = (0, 0.25, 0)", "distance_to_the_next_valence_band_eV": 0.0}, "ground_state": {"method": "r²SCAN", "program": "dft", "energy_above_hull_meV_per_atom": 63, "magnetic_order": "none"}, "notes_on_the_results": {"notes": ["Holes, whose edge lies at a point near k = (0, 0.25, 0): 7.21 mₑ along b, 61 along a and 210 along c, with a harmonic mean of 18.8. Their density-of-states mass, with all bands and valleys, is 19.9 mₑ. At the edge's own wavevector, the next band lies 0.01 eV lower. Among the states within 0.1 eV of the edge, that vertical distance falls to zero."]}, "run_times": {"this_property": ["r²SCAN single point with band energies, 6 runs (44 atoms, 16 k-points): from 20 s (bands at 28 k-points) to 78 s (bands at 320 k-points) on 16 vCPUs (AMD EPYC), summing to 5.0 min.", "r²SCAN single point with band energies (44 atoms, 16 k-points, bands at 1 k-point): 22 s on 4 vCPUs (AMD EPYC).", "BoltzTraP2, band interpolation and Boltzmann transport (44 atoms, 16 bands, 316 irreducible k-points): 9 s on 4 vCPUs (AMD EPYC).", "Together these used 83 vCPU-minutes."]}}